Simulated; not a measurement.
{"formula": "Cs2YPu3O12", "space_group": "C2/m", "property": "band gap", "method": {"name": "HSE06, without phonons or spin–orbit coupling", "program": "dft", "known_error": "We have no test on such magnets, and in our tests on four magnetic dioxides of actinides HSE06 missed the measured gap by 0.3 eV on average."}, "notes": ["The least direct gap is taken within one spin.", "HSE06 with spin–orbit coupling isn't set up here for magnets.", "Spin–orbit coupling, which is left out, splits a partly filled f shell, and may change this gap markedly.", "Coordinates of k are in the reciprocal axes of the conventional cell.", "The remaining notes are on the crystal's structure and ground state.", "A partly filled 5f shell has several states in r²SCAN, and a calculation can end in one that is up to 0.1 eV per atom above the lowest, with another gap and another ranking of the magnetic orders. An order of the 5f electrons can distort a crystal far more here than it really does: in our tests it strained a cubic one by 3.5%.", "r²SCAN puts the filled 5f levels of plutonium too high and the empty ones too low, so the real gap may be much wider than r²SCAN's, as it was by 1.5 to 2 eV in our tests of three dioxides.", "r²SCAN can choose the wrong magnetic order, or give one to a crystal that really has none."], "caution": "The crystal's structure or ground state is in some doubt; see the notes after the results.", "values": {"band_gap_eV": 2.2, "gap_type": "indirect", "valence_top_at": "Γ", "conduction_bottom_at": "zone-boundary point k = (1, 0, −0.5)", "least_direct_gap_eV": 2.25, "least_direct_gap_at": "Γ", "band_gap_with_spin_orbit_eV": null}, "structure": {"cell": {"a": 13.16, "b": 7.91, "c": 7.732, "beta": 122.88}, "sites": [["Cs", "4i", 0.3728, 0, 0.6044], ["Y", "2a", 0, 0, 0], ["Pu", "2c", 0, 0, 0.5], ["Pu", "4e", 0.25, 0.25, 0], ["O", "4i", 0.0693, 0, 0.3334], ["O", "4i", 0.3131, 0, 0.0755], ["O", "8j", 0.1178, 0.1831, 0.6792], ["O", "8j", 0.1373, 0.2044, 0.0739]], "relaxed_in": "r²SCAN", "starting_structure": "a calculated one from the Alexandria database"}, "ground_state": {"method": "r²SCAN", "program": "dft", "energy_above_hull_meV_per_atom": 78, "band_gap_eV": 0.75, "band_gap_with_spin_orbit_eV": 0.58, "magnetic_order": "ferromagnetic", "kind_of_order_is_decided_in_this_method": false}, "notes_on_the_results": {"notes": ["Both edges belong to the majority spin.", "The remaining notes are on the crystal's structure and ground state.", "The crystal's relaxation began in space group R-3m with 18 atoms in the primitive cell, and didn't keep that symmetry.", "The ground state's moments on plutonium are the spins alone, without the orbital moments that spin–orbit coupling brings. The real moments on plutonium, and their order, may be quite different, or they may vanish.", "The magnetic order is undecided, since an order that lay near or below parallel spins in rougher runs has no final run on this structure."]}, "run_times": {"this_property": ["HSE06 single point with band energies, 2 runs (18 atoms, 3×3×3 k-mesh, bands at 7 k-points, spin-polarised): 8.1 to 14 min each on 16 vCPUs (Intel Xeon).", "PBEsol+U single point, 2 runs (18 atoms, 2×2×2 k-mesh, spin-polarised): 27 to 36 s each on 4 vCPUs (Intel Xeon).", "PBEsol+U search for the lowest filling of the orbitals (18 atoms, 2×2×2 k-mesh, spin-polarised, light settings): 2.6 min on 4 vCPUs (Intel Xeon).", "Together these used 6.2 vCPU-hours."]}}